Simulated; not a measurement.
{"formula": "Tl2ZnVF6", "space_group": "Fm-3m", "property": "refractive index and optical absorption", "method": {"name": "r²SCAN+U by independent particles, moved to HSE06's gap, without excitons, local fields, phonons or spin–orbit coupling", "program": "dft", "known_error": "We have no test on magnets, and in our tests on 54 other crystals with direct gaps over 1.2 eV, it missed the refractive index measured below the gap by 3% on average."}, "notes": ["In a magnet one shift for all transitions is crude, and those within an ion's own shell, which colour many such crystals, are missing. If p, d or f levels of Tl form a band edge, spin–orbit coupling mixes them, which can brighten a weak or forbidden transition, though not one that parity forbids.", "Spin–orbit coupling, which is left out, narrows the band gap by an estimated 0.17 eV, and may move the onsets by as much.", "HSE06 can hold up moments and open a false gap in a compound that is really a metal, as many with one d electron or a mixed valence are.", "The onsets share the error of HSE06's gap. In our tests on 44 magnetic insulators of 3d metals, HSE06 missed the measured gap, mostly an edge of absorption, by 0.7 eV on average, and was usually too wide.", "The remaining notes are on the crystal's structure and ground state.", "In our tests on five chlorides and bromides, the gap in r²SCAN with a U was up to 1.5 eV too narrow. We have tested no fluoride, whose gap may be several eV too narrow.", "With spin–orbit coupling a gap in r²SCAN+U is usually too narrow, so it needn't be nearer the real one than the gap without.", "r²SCAN+U can choose the wrong magnetic order, or give one to a crystal that really has none."], "caution": "Some of these results are doubtful; see the notes after them.", "structure": {"cell": {"a": 8.312}, "sites": [["Tl", "8c", 0.25, 0.25, 0.25], ["Zn", "4a", 0, 0, 0], ["V", "4b", 0.5, 0.5, 0.5], ["F", "24e", 0.2464, 0, 0]], "relaxed_in": "r²SCAN+U (U = 1 eV on V)", "starting_structure": "a calculated one from the Alexandria database"}, "values": {"refractive_index_at_long_wavelengths": 1.81, "electronic_permittivity": 3.28, "refractive_index_at_589_nm": 1.85, "abbe_number": null, "onset_of_direct_absorption_at_1_per_μm_eV": 3.94, "onset_above_band_gap_eV": 1.47, "onset_of_direct_absorption_at_10_per_μm_eV": 5.54, "direct_absorption_at_589_nm_per_μm": 0, "efficiency_of_an_ideal_solar_cell_0.5_μm_thick_by_direct_absorption_percent": 1.5}, "ground_state": {"method": "r²SCAN+U", "program": "dft", "energy_above_hull_meV_per_atom": 2, "magnetic_order": "ferromagnetic", "kind_of_order_is_decided_in_this_method": false}, "notes_on_the_results": {"notes": ["Every transition is moved up by 0.90 eV, which makes the least direct gap 2.47 eV, as in HSE06. That is also its band gap.", "The transition across r²SCAN+U's least direct gap, at X, is forbidden or nearly so: its Kane energy 2|p|²/m is under 0.01 eV. The first transition at that point whose mean Kane energy is 1 eV or more lies 2.88 eV higher.", "Direct absorption that is under 1 per μm, but can still matter in a thick piece, begins at the least direct gap of 2.47 eV.", "Up to 9 eV, the mean ε₂, smoothed by 0.1 eV, has peaks of 3.5 at 7.1 eV and 3.9 at 8.2 eV.", "The index rises by 0.0274 from 656 to 486 nm, for an Abbe number of 30.8, which doesn't count, since the crystal absorbs at or near those wavelengths.", "Sunlight (AM1.5G) offers 6.6 mA/cm² above the band gap of 2.47 eV, of which a film 500 nm thick on a mirror, with no reflection at its front, absorbs 0.8. With only the radiative loss of a perfect absorber with that gap, a film's efficiency would be 1.5%.", "The remaining notes are on the crystal's structure and ground state.", "The magnetic order is undecided, since the lowest states are too close to rank with confidence.", "The gap depends on the order: in r²SCAN+U and on the same k-points, another state, with opposed spins and no net moment, has a gap that is 0.09 eV wider."]}, "run_times": {"this_property": ["HSE06 single point (10 atoms, 4×4×4 k-mesh, spin-polarised): 13 s on 16 vCPUs (Intel Xeon).", "r²SCAN+U single point with independent-particle optics (10 atoms, 8×8×8 k-mesh, 85 bands, k·p interpolation between the k-points, spin-polarised): 60 s on 4 vCPUs (Intel Xeon).", "r²SCAN+U single point with independent-particle optics (10 atoms, 8×8×8 k-mesh, 1 k-point for the optics, 20 empty bands, spin-polarised): 37 s on 4 vCPUs (Intel Xeon).", "Together these used 9.9 vCPU-minutes."]}}